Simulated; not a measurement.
{"formula": "CaBiInBr6", "space_group": "P-31c", "property": "spin–orbit splittings at the band edges", "method": {"name": "r²SCAN with spin–orbit coupling", "program": "dft", "known_error": "In our tests on 11 semiconductors with no atom heavier than tellurium, r²SCAN's split-off energies were typically 5% under the measured ones (in Carrier and Wei, arXiv:cond-mat/0403409), while its gaps are usually too narrow, and its spin splittings have had only one test against measurement (Sakano et al., arXiv:1205.3005)."}, "notes": ["The bands, and so the gap, were made self-consistent with spin–orbit coupling, with no atom moved.", "The crystal has an inversion, which with time reversal keeps every level twofold, so no band's spins are split.", "The remaining notes are on the crystal's structure and ground state.", "Without spin–orbit coupling, the gap in r²SCAN+rVV10 of a compound of Pb, Bi or Po can be far wider than the real one, as it is in PbTe and Bi₂Te₃.", "With spin–orbit coupling a gap in r²SCAN+rVV10 is usually too narrow, so it needn't be nearer the real one than the gap without."], "values": {"r²SCAN_gap_without_the_coupling_eV": 2.66, "r²SCAN_gap_with_the_coupling_eV": 1.63, "valence_top_at": "Γ", "conduction_bottom_at": "Γ", "valence_spin_splitting_meV": 0, "valence_spin_splitting_coefficient_α_eV_Å": 0, "conduction_spin_splitting_meV": 0, "conduction_spin_splitting_coefficient_α_eV_Å": 0}, "structure": {"cell": {"a": 7.396, "c": 13.689}, "sites": [["Ca", "2c", "1/3", "2/3", 0.25], ["Bi", "2d", "2/3", "1/3", 0.25], ["In", "2b", 0, 0, 0], ["Br", "12i", 0.0019, 0.3664, 0.629]], "relaxed_in": "r²SCAN+rVV10", "starting_structure": "a calculated one from the Alexandria database"}, "ground_state": {"method": "r²SCAN+rVV10", "program": "dft", "energy_above_hull_meV_per_atom": 57, "magnetic_order": "none"}, "notes_on_the_results": {"notes": ["Without the coupling, neither edge is a threefold level that lies clear of the other bands, so no split-off energy is given."]}, "run_times": {"this_property": ["r²SCAN single point, 2 runs (18 atoms): 19 s (75 k-points) and 23 s (18 k-points) on 4 vCPUs (Intel Xeon).", "r²SCAN single point with band energies, 3 runs (18 atoms, 18 k-points): from 16 s (bands at 32 k-points) to 19 s (bands at 29 k-points) on 16 vCPUs (Intel Xeon), summing to 52 s.", "r²SCAN+SOC single point with band energies (18 atoms, 18 k-points, with a search for the band edges over many further k-points): 24 s on 16 vCPUs (Intel Xeon).", "Together these used 23 vCPU-minutes."]}}